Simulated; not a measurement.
{"formula": "Ge3TeSe2", "space_group": "P3m1", "property": "point defect", "of": {"defect": "Ga on Ge's site", "site": ["Ge", "1c", "2/3", "1/3", 0.6801]}, "method": {"name": "HSE06 supercell at one k-point, with the atoms held where r²SCAN+rVV10 left them after a search in PBEsol, and corrected for its size", "program": "VASP 6.6.1, with our DFT code for the band gap and the permittivities, and pydefect 0.10.1 for the correction"}, "notes": ["Only the nearest neighbours are listed, so longer bonds may be left out.", "A shallow level's depth isn't the hybrid's own, since the model takes its mass and permittivity from the study in r²SCAN.", "The remaining notes are on the crystal's structure and ground state.", "Without spin–orbit coupling, a narrow gap in r²SCAN+rVV10 of a compound of Sb, Te, Hg or Tl can be too wide as well as too narrow.", "With spin–orbit coupling a gap in r²SCAN+rVV10 is usually too narrow, so it needn't be nearer the real one than the gap without."], "caution": "Some of these results are doubtful; see the notes after them.", "structure": {"cell": {"a": 4.007, "c": 10.456}, "sites": [["Ge", "1a", 0, 0, 0], ["Ge", "1b", "1/3", "2/3", 0.323], ["Ge", "1c", "2/3", "1/3", 0.6801], ["Te", "1a", 0, 0, 0.4702], ["Se", "1b", "1/3", "2/3", 0.8038], ["Se", "1c", "2/3", "1/3", 0.1246]], "relaxed_in": "r²SCAN+rVV10", "starting_structure": "a calculated one from the Open Quantum Materials Database"}, "values": {"host_band_gap_eV": 0.69, "stable_charges": [0, -1], "transition_levels": [{"charges": "0/-1", "above_valence_band_eV": 0.0, "below_conduction_band_eV": 0.69, "kind": "shallow acceptor"}]}, "ground_state": {"method": "r²SCAN+rVV10", "program": "our DFT code", "energy_above_hull_meV_per_atom": 55, "magnetic_order": "none"}, "notes_on_the_results": {"notes": ["Charges from +1 to −1 were calculated, in a supercell of 54 atoms whose images lie 12.0 Å apart. There, at one mean-value k-point, away from Γ, VASP relaxed ten defect structures with PBEsol, and then, with r²SCAN+rVV10, the best at each charge that the defect held. A relaxation stops, often at its first step in the second functional, once it is predicted to gain under 4 meV more in the first or 8 meV in the second, and that gain is counted. One that runs out of steps may have up to 50 meV left. The size correction (after Kumagai and Oba) uses a static permittivity of 35 to 99 by axis. Of three sites it is on the one that is lowest at a charge of −1, by 0.11 and 0.20 eV in PBEsol. Its other charges were started only there, and on another site its levels may differ.", "VASP then ran HSE06 on two of the defect's structures and on the perfect cell, with the atoms held. Those are the states that were stable in r²SCAN or might become so, and the hybrid hasn't tested any other charge. The valence-band top is the perfect cell's highest level, moved by r²SCAN's step from its k-point to the true top, and the gap of 0.7 eV is HSE06's by our DFT code. These values leave out spin–orbit coupling, which narrows the ground state's gap by 0.12 eV.", "As the Fermi level rises through the gap, the defect's charge goes from 0 to −1. (0/−1) is shallow: no deeper state of its hole was found, and a hydrogen-like model with a calculated band mass of 0.31 free-electron masses binds it by under 0.01 eV. No positive state was found to be stable in the gap.", "Counting from the valence-band top, the study from r²SCAN+rVV10's energies, in the same gap, has (0/−1) shallow, under 0.01 eV from the valence-band top by a hydrogen-like model.", "At a charge of −1, it has 3 Se at 2.67 to 2.73 Å and 3 Te at 3.16 Å, where Ge had 3 Se at 2.65 Å and 3 Te at 3.19 Å.", "In HSE06 some of the charge is in a band at a charge of 0, so that state is left out.", "These further numbers aren't settled. A state at a charge of 0 isn't counted, since some of the charge is in a band. If it is counted, then by HSE06's own states, at 0 and −1, (0/−1) lies 0.08 eV above the valence-band top. The energy of so spread a hole depends on the cell. At its one k-point, the perfect crystal's highest filled level lies 0.12 eV below the valence-band top, and the hole gains up to 0.10 eV by exchange with itself."], "on_the_method": {"known_error": "Twenty donors' levels were 0.13 eV from measured ones on average, but the eight deeper than 0.1 eV were 0.3 off and the worst 1.2."}}, "run_times": {"this_property": ["Our DFT code, r²SCAN single point, 2 runs (6 atoms): 5 s (72 k-points) and 8 s (243 k-points) on 4 vCPUs.", "Our DFT code, r²SCAN single point with band energies (6 atoms, 192 k-points, bands at 124 k-points): 11 s on 16 vCPUs (Intel Xeon).", "Our DFT code, r²SCAN single point with band energies, 2 runs (6 atoms, 192 k-points): 6 s (bands at 15 k-points) and 14 s (bands at 39 k-points) on 4 vCPUs.", "Our DFT code, HSE06 single point with band energies, 2 runs (6 atoms, 144 k-points): 58 s (bands at 1 k-point) and 1.9 min (bands at 5 k-points) on 16 vCPUs.", "Our DFT code, r²SCAN single point with band energies (6 atoms, 144 k-points, bands at 4 k-points): 9 s on 4 vCPUs (Intel Xeon Platinum 8488C).", "Our DFT code, r²SCAN DFPT Γ-point phonons, permittivity and Born charges with their ground state (6 atoms, 243 k-points, 1,125-point k-mesh for the density and further k-points of its own for the field's response): 12 min on 4 vCPUs (Intel Xeon Platinum 8488C).", "pydefect, finite-size charge corrections, 10 runs: 2 to 3 s each on 4 vCPUs, summing to 29 s.", "Its runs, timed or not, include those on the perfect crystal, and the semilocal search for the defect's structures."]}}